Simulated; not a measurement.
{"formula": "Y6ZnAl", "space_group": "I4/mmm", "property": "orbital make-up of the electronic states", "method": {"name": "r²SCAN, with Löwdin's projections of the states", "program": "our DFT code", "known_error": "In our tests on 61 crystals, our DFT code and VASP agreed within 0.05 eV on a centre and 1 point on a share nine times in ten, but another choice of orbitals often changes a share by 10 to 60% of itself, and typically moves a centre by 0.1 eV, or by 0.3 for an early metal's d and 0.7 for a metal's p."}, "notes": ["Our DFT code projects the states on free atoms' orbitals, made orthogonal by Löwdin's method, and our own script averages over energy, so counts and shares are approximate.", "The remaining notes are on the crystal's structure and ground state.", "r²SCAN can give a metal moments that are too large, or that the real one lacks, and can choose the wrong order."], "caution": "The crystal's structure or ground state is in some doubt; see the notes after the results.", "values": {"filled_shells": null, "shares_at_the_fermi_level_percent": null}, "structure": {"cell": {"a": 5.118, "c": 17.461}, "sites": [["Y", "4e", 0, 0, 0.2538], ["Y", "8g", 0, 0.5, 0.1022], ["Zn", "2a", 0, 0, 0], ["Al", "2b", 0, 0, 0.5]], "relaxed_in": "r²SCAN", "starting_structure": "a calculated one from the Alexandria database"}, "ground_state": {"method": "r²SCAN", "program": "our DFT code", "energy_above_hull_meV_per_atom": 43, "magnetic_order": "antiferromagnetic"}, "notes_on_the_results": {"notes": ["A run for this analysis departs from the ground state's: a moment differs by 0.36 μB. So one of the two isn't converged, or they are in different states. For that reason its figures, which follow, don't count as the crystal's values. Filled states per atom, of the shells that this analysis covers, with their centre, and in brackets their mean energies around the 10% and the 90% mark: Y 4d, 2.1 electrons at −1.08 eV (−3.17 to −0.19); Zn 3d, 9.9 electrons at −7.20 eV (−7.22 to −7.17); Al 3p, 2.5 electrons at −1.83 eV (−3.97 to −0.40). Energies are from the Fermi level, and states are counted down to −17 eV. A shell may have gaps between its marks, and a little weight in a distant band can pull either one far out. The d shell of Y is wide enough to take in part of its neighbours' states, so its count can be too high.", "A run for this analysis departs from the ground state's: a moment differs by 0.36 μB. So one of the two isn't converged, or they are in different states. For that reason its figures, which follow, don't count as the crystal's values. States at the Fermi level, per eV and per atom of each element: Y 4d 0.727, Zn 3d 0.006 and Al 3p 0.359. So the states there are 78% Y 4d, 6% Al 3p and 15% in other orbitals. The d shell of Y is wide enough to take in part of its neighbours' states, so its share can be too high. All the states, of both spins, per eV and atom: 0.696 at the Fermi level. Below it they average 1.021 over 0.3 eV and 0.932 over 1.5 eV, and above it 1.234 and 1.028. Averaged over about 0.1 eV, the curve that gives those means has 1.237 at its own Fermi level, so the figures at the Fermi level depend much on how the states are smeared and sampled. Within 1.5 eV of the Fermi level, and averaged over about 0.1 eV, that density is highest (1.48) at −0.45 eV, and stays above half of that from −1.23 to +1.13 eV. It is lowest (0.50) at −1.40 eV.", "The remaining notes are on the crystal's structure and ground state.", "In its magnetic order, a distortion strains the crystal by up to 0.3%, which is averaged out in the structure that is given."]}, "run_times": {"this_property": ["Our DFT code, r²SCAN single point with density of states, 3 runs (16 atoms, 900-point k-mesh for the density of states, spin-polarised): from 3.8 min (180 k-points) to 5.2 min (8×8×8 k-mesh) on 16 vCPUs (Intel Xeon), summing to 13 min.", "Our DFT code, r²SCAN single point with density of states (16 atoms, 8×8×8 k-mesh, 900-point k-mesh for the density of states, spin-polarised): 2.5 min on 32 vCPUs (Intel Xeon).", "Together these used 4.8 vCPU-hours."]}}